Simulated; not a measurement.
{"formula": "Mg8Ag", "space_group": "I4/mmm", "property": "Bader charges", "method": {"name": "r²SCAN, with Bader's analysis of the density", "program": "our DFT code", "known_error": "In our tests on over 100 crystals, our DFT code's and VASP's mean charges of an element differed by 0.01 e in the median, and by about 0.3 e at most, in perchlorates, where our DFT code's match a calculation with all the electrons."}, "notes": ["Sites are numbered by element in the order of the structure's list, and are given only where an element's atoms differ by 0.05 e or more.", "A Bader charge is not an oxidation state: in a salt it's usually smaller, and in an alloy it also counts how the atoms share the space.", "Our own script averages the atoms' charges, and gives any maximum of the density on a bond between two like atoms of a non-metal or metalloid to those atoms.", "Electrons between the atoms, as in an electride, count as an atom's unless the density has a maximum there."], "caution": "The crystal's structure or ground state is in some doubt; see the notes after the results.", "structure": {"cell": {"a": 9.778, "c": 4.022}, "sites": [["Mg", "8h", 0.3403, 0.3403, 0], ["Mg", "8i", 0.3312, 0, 0], ["Ag", "2a", 0, 0, 0]], "relaxed_in": "r²SCAN", "starting_structure": "a calculated one from the Alexandria database"}, "values": {"mean_charges_e": {"Mg": 0.45, "Ag": -3.58}, "charges_of_unlike_sites_e": {"Mg1": 0.67, "Mg2": 0.23}, "mean_basin_volumes_Å3": {"Mg": 17.6, "Ag": 51.7}}, "ground_state": {"method": "r²SCAN", "program": "our DFT code", "energy_above_hull_meV_per_atom": 45, "magnetic_order": "none"}, "notes_on_the_results": {"notes": ["The remaining notes are on the crystal's structure and ground state.", "The crystal's relaxation moved far from the starting structure."]}, "run_times": {"this_property": ["Our DFT code, r²SCAN single point with Bader charges (9 atoms, 648 k-points): 49 s on 4 vCPUs (Intel Xeon)."]}}